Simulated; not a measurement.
{"formula": "SrMg4Ga", "space_group": "Cmcm", "property": "surface energy and work function", "of": {"face": "(0 1 0)", "termination": "half a plane of Mg, with Mg at 1.43 Å beneath it as cut"}, "method": {"name": "r²SCAN on a slab", "program": "dft", "known_error": "In our r²SCAN tests, work functions were 0.2 eV too low on average and up to 0.7 (37 faces of 16 crystals), and five elements' mean surface energies within 21% of measurement; compounds' are untested."}, "notes": ["The surface stress is rough: in our test on one face of a metal, it went from 0.8 to 1.9 N/m with the mesh and the thickness.", "The cut leaves half of one plane on each side, and a face that ends in a whole plane can have very different values.", "The cut breaks 17.2 Mg–Mg (3.29 to 3.34 Å) and 17.2 Sr–Mg (3.63 to 3.69 Å) bonds per nm², for the two new faces together.", "The slab is bare and stoichiometric. A learned potential (PET-OMat) chose its cut and starting positions, from which r²SCAN relaxed it. A reconstruction may have been missed, and no other thickness was tried."], "structure": {"cell": {"a": 4.461, "b": 17.728, "c": 7.806}, "sites": [["Sr", "4c", 0, 0.376, 0.25], ["Mg", "4a", 0, 0, 0], ["Mg", "4c", 0, 0.5806, 0.25], ["Mg", "8f", 0, 0.1863, 0.0619], ["Ga", "4c", 0, 0.7376, 0.25]], "relaxed_in": "r²SCAN", "starting_structure": "a calculated one from the Alexandria database", "slab": {"atoms": 48, "thickness_A": 17.7, "surface_cell": {"a": 7.81, "b": 8.92, "gamma": 90.0}}}, "values": {"surface_energy_J_per_m2": 0.71, "work_function_eV": 3.53, "tensile_surface_stress_averaged_over_directions_N_per_m": -0.1, "outer_atoms_move_out_from_slab_middle_A": {"Mg": -0.32}}, "ground_state": {"method": "r²SCAN", "program": "dft", "energy_above_hull_meV_per_atom": 33, "magnetic_order": "none"}, "notes_on_the_results": {"notes": ["Relaxing forms new Mg–Mg bonds of 2.99 Å in place of severed ones.", "Another cut of this face gives 0.73 J/m², as the mean of its two sides."]}, "run_times": {"this_property": ["The learned potential PET-OMat, first guess at the structure, which DFT may not use (12 atoms): 7 s on 4 vCPUs (Intel Xeon).", "The learned potential PET-OMat, screening and relaxations of candidate slabs, 3 runs (at most 112 atoms): from 44 s (1 face) to 7.6 min (14 faces) on 16 vCPUs, summing to 9.6 min.", "r²SCAN relaxation in a fixed cell, 4 runs (cell with vacuum): from 20 s (24 atoms, 45 k-points, 4 steps) to 50 s (48 atoms, 16 k-points, 5 steps) on 16 vCPUs (AMD EPYC), summing to 2.4 min.", "r²SCAN single point, 8 runs: from 14 s (12 atoms, 728 k-points) to 45 s (48 atoms, 30 k-points, cell with vacuum) on 16 vCPUs (AMD EPYC), summing to 3.5 min.", "Together these used 4.1 vCPU-hours.", "These runs were for 4 cuts of its faces together."]}}